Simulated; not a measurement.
{"material": "amorphous SiO₂/largely crystalline HfO₂ with an oxide layer of 50% Be and 50% Ce", "family": "dipole layers between amorphous silica and largely crystalline hafnia", "design": {"dopant": "Be", "codopant": "Ce", "share": 50}, "added_cations_1e14_per_cm2": {"Be": 3.63, "Ce": 3.63}, "method": "Learned potentials made this structure. NEP89 quenched the two films, and PET-MAD relaxed them, and then, with every mass set to 25 u, melted the middle of the stack at 5000 K, held it at 3200 K for 4.5 ps, cooled it to 1400 K in 9 ps and then to 100 K, and relaxed it. r²SCAN at 500 eV (PAW, Γ point, dipole correction) then relaxed it for up to 12 steps, towards 0.12 eV/Å. Atoms tagged 0 stayed where the potentials put them, and those tagged 2 moved as one body. The undoped stacks' and crystalline oxides' values were calculated beforehand in the DFT code, with the same PAW files. A threshold shift is the vacuum step of a blank, which is the same stack with a layer of HfO₂, less this stack's.", "check_against_measurements": "This method missed its check: for six elements, differences between mean shifts were 0.32 V off, where 0.25 was allowed and predicting no change gives 0.44. That supports a large change's direction, and not its size. The other quantities are unchecked. No measured shift was compared for Be. No measured shift was compared for Ce.", "limits": "There is no silicon channel, gate metal or fixed charge, and the layer was put at the interface by hand. The potentials have no explicit long-range electrostatics. PET-MAD's energies favour large dipoles more than r²SCAN's do, so it probably exaggerates differences between layers. The slab's free faces can set its gap. The melt's height is fixed by an assumed volume for each oxide, which the added thickness mostly repeats.", "note": "This is one small glass. Its step scatters from glass to glass by 0.6 to 1.2 V, depending on the layer, so only the mean of many is a prediction. A state's shares are as the DFT code divides it among the atoms, and another division would give other shares.", "zero_of_the_shifts": "The blank only adds HfO₂ to HfO₂, which should shift nothing, yet its vacuum step lies 0.26 ± 0.05 V from that of the stack with no layer, for an unknown cause. So the zero of these shifts is unsure by about that much, and those from the blank were mostly more negative than the measured ones.", "threshold_shift_of_all_cells_V": {"mean": -0.338, "standard_error": 0.061, "cells": 125, "mean_from_the_stack_with_no_layer": -0.088}, "r2SCAN": {"vacuum_step_hafnia_less_silica_eV": -1.131, "slab_gap_eV": 1.294, "highest_filled_state_shares": {"O": 0.94, "Si": 0.0, "Hf": 0.06, "Be": 0.0, "Ce": 0.0}, "lowest_empty_state_shares": {"O": 0.03, "Si": 0.0, "Hf": 0.0, "Be": 0.0, "Ce": 0.97}, "threshold_shift_V": 0.397, "largest_force_left_eV_per_angstrom": 0.523, "dopants": {"Be": {"effective_coordination_number": 3.12, "oxygen_bond_angstrom": 1.567, "share_of_its_oxygens_on_Si": 0.38, "share_of_its_oxygens_on_Hf": 0.54}, "Ce": {"effective_coordination_number": 4.99, "oxygen_bond_angstrom": 2.229, "share_of_its_oxygens_on_Si": 0.29, "share_of_its_oxygens_on_Hf": 0.65}}, "Si_O_Si_bridges": 44, "oxygens_on_one_Si": 8, "O_O_bonds": 0}, "structure_from_the_learned_potentials": {"cell_angstrom": [10.5, 10.5, 29.0], "elements": "O O Si O O O O O O O Si O O O Si Si O O Si Si O O Si Si O O Si O Si Si O Si Si Si Si Si O Si Si O Si O Si O O O O O Si O O O O O O Si O O O O O O O Si O O Si O O O O O O Hf Hf Hf O O O Hf O O O O O Hf O O O Hf Hf Hf O O O Hf O O O O O Hf O O O O O O O Hf O O O O Hf O Hf O O Hf Hf O O O Hf O O O O O Hf O Hf Hf Hf Hf O Hf O O O Hf O Hf Be Ce O O O O O Ce Ce Be O Ce O O Be Be O O O O", "tags": "10100010110100101111011010000011100011111111101011110000100000100001011122112221211122111112122221211212212122121111121221112222222111121112222111111111111111111111", "positions_angstrom": [[8.477, 8.625, 10.313], [10.096, 2.97, 6.322], [1.355, 9.586, 11.491], [10.276, 7.886, 8.446], [8.275, 9.634, 7.802], [0.673, 5.413, 7.564], [8.363, 5.24, 10.48], [6.567, 9.819, 5.657], [1.225, 6.299, 9.985], [10.424, 8.956, 12.037], [7.968, 6.648, 6.671], [7.072, 5.226, 13.641], [10.433, 0.871, 7.867], [6.603, 4.826, 8.663], [8.828, 9.313, 11.718], [10.237, 1.318, 6.312], [4.53, 5.788, 13.527], [8.899, 2.081, 13.471], [8.04, 1.711, 12.154], [2.389, 5.591, 10.867], [8.426, 7.992, 5.815], [3.596, 1.81, 11.204], [5.669, 4.748, 12.977], [3.906, 7.888, 8.221], [0.056, 8.646, 14.858], [9.047, 0.356, 5.688], [1.273, 0.52, 8.698], [5.052, 3.951, 6.842], [8.095, 9.594, 6.189], [8.754, 8.41, 8.754], [5.904, 4.533, 11.375], [4.822, 7.593, 10.917], [3.116, 2.626, 9.902], [2.573, 0.771, 6.158], [4.541, 2.48, 7.293], [5.128, 10.182, 6.322], [1.665, 0.406, 12.388], [0.913, 4.063, 12.716], [5.474, 1.763, 13.83], [8.615, 0.36, 11.487], [6.757, 5.386, 10.227], [4.955, 8.403, 12.288], [2.796, 1.548, 12.576], [2.726, 4.146, 10.203], [8.34, 8.779, 13.17], [2.347, 10.496, 7.594], [5.268, 3.365, 13.759], [4.578, 6.407, 8.072], [9.214, 3.858, 10.34], [10.45, 3.82, 11.411], [6.245, 6.902, 10.487], [8.18, 2.724, 10.893], [7.896, 7.128, 8.24], [5.435, 1.147, 7.004], [3.135, 2.264, 6.496], [9.962, 4.317, 7.285], [6.512, 1.377, 12.635], [4.354, 2.448, 8.899], [2.32, 7.533, 7.983], [6.473, 6.124, 6.314], [8.878, 5.3, 6.561], [1.109, 0.936, 5.477], [4.28, 8.5, 9.666], [0.96, 6.769, 8.458], [9.624, 3.639, 8.731], [4.681, 8.892, 7.208], [5.628, 5.337, 7.465], [1.779, 1.922, 9.321], [3.78, 10.468, 5.398], [2.463, 8.55, 11.87], [1.779, 5.388, 12.358], [1.097, 9.977, 9.928], [5.818, 5.657, 21.591], [7.073, 2.155, 23.172], [1.65, 9.536, 15.477], [3.291, 0.446, 18.324], [8.541, 5.659, 21.778], [5.819, 2.156, 21.59], [5.781, 0.406, 23.547], [0.76, 9.21, 19.408], [5.779, 7.412, 23.547], [1.887, 4.075, 19.456], [2.135, 6.774, 15.72], [0.3, 4.151, 14.218], [0.526, 3.908, 23.539], [9.657, 7.407, 22.065], [9.914, 0.42, 19.866], [4.986, 5.778, 16.408], [1.871, 9.636, 17.459], [4.042, 6.925, 15.05], [5.948, 2.188, 19.446], [7.075, 9.154, 23.172], [4.646, 0.477, 19.981], [3.293, 2.158, 21.786], [5.821, 9.152, 21.589], [9.655, 3.907, 22.064], [0.527, 0.407, 23.54], [7.245, 9.218, 17.732], [8.543, 9.156, 21.779], [4.758, 3.937, 19.878], [4.6, 7.163, 19.916], [4.405, 7.41, 22.077], [8.494, 7.303, 16.177], [8.222, 7.406, 23.595], [2.967, 3.908, 23.599], [1.95, 0.34, 19.838], [5.779, 3.91, 23.547], [9.886, 2.206, 17.917], [8.22, 3.907, 23.591], [1.818, 9.156, 23.172], [9.908, 3.96, 19.901], [0.525, 7.407, 23.54], [10.052, 5.767, 17.949], [7.15, 0.44, 19.605], [5.982, 5.545, 19.564], [9.907, 6.614, 13.608], [8.644, 0.432, 18.21], [0.569, 5.651, 21.583], [3.285, 8.841, 14.435], [1.819, 5.655, 23.171], [7.074, 5.657, 23.172], [9.946, 7.445, 19.945], [2.148, 1.962, 17.873], [6.067, 1.242, 15.255], [9.656, 0.408, 22.066], [3.291, 9.16, 21.786], [2.966, 0.408, 23.602], [3.291, 5.659, 21.785], [0.566, 2.155, 21.584], [8.222, 0.406, 23.594], [4.407, 0.408, 22.078], [1.055, 0.888, 15.179], [8.609, 7.45, 18.286], [0.864, 5.694, 19.525], [5.979, 9.195, 19.431], [4.407, 3.91, 22.075], [2.01, 7.464, 19.236], [0.934, 2.277, 19.385], [7.363, 5.638, 17.984], [0.568, 9.153, 21.584], [8.539, 2.156, 21.778], [1.82, 2.157, 23.171], [2.965, 7.408, 23.6], [8.679, 3.928, 18.23], [3.601, 8.775, 12.872], [6.986, 5.669, 15.681], [3.972, 1.118, 13.62], [8.772, 4.151, 16.145], [7.285, 2.231, 17.686], [5.95, 7.892, 15.206], [4.283, 8.999, 18.308], [9.952, 2.22, 15.307], [0.092, 6.173, 15.374], [6.097, 1.727, 16.724], [7.233, 3.843, 19.691], [7.472, 9.284, 15.324], [7.122, 7.475, 19.672], [8.704, 0.383, 16.101], [3.519, 7.815, 19.019], [9.893, 8.158, 13.504], [1.977, 2.863, 12.933], [3.774, 6.352, 10.935], [9.776, 9.15, 18.035], [4.938, 1.573, 17.717]]}, "structure_after_r2SCAN": {"cell_angstrom": [10.5, 10.5, 29.0], "elements": "O O Si O O O O O O O Si O O O Si Si O O Si Si O O Si Si O O Si O Si Si O Si Si Si Si Si O Si Si O Si O Si O O O O O Si O O O O O O Si O O O O O O O Si O O Si O O O O O O Hf Hf Hf O O O Hf O O O O O Hf O O O Hf Hf Hf O O O Hf O O O O O Hf O O O O O O O Hf O O O O Hf O Hf O O Hf Hf O O O Hf O O O O O Hf O Hf Hf Hf Hf O Hf O O O Hf O Hf Be Ce O O O O O Ce Ce Be O Ce O O Be Be O O O O", "tags": "10100010110100101111011010000011100011111111101011110000100000100001011122112221211122111112122221211212212122121111121221112222222111121112222111111111111111111111", "positions_angstrom": [[8.383, 8.622, 10.281], [10.096, 2.97, 6.322], [1.347, 9.558, 11.425], [10.276, 7.886, 8.446], [8.275, 9.634, 7.802], [0.673, 5.413, 7.564], [8.333, 5.21, 10.511], [6.567, 9.819, 5.657], [1.238, 6.336, 10.003], [10.441, 8.796, 11.876], [7.968, 6.648, 6.671], [7.139, 4.651, 13.444], [10.433, 0.871, 7.867], [6.603, 4.826, 8.663], [8.885, 9.302, 11.622], [10.237, 1.318, 6.312], [4.773, 5.603, 13.827], [9.033, 2.022, 13.404], [8.154, 1.663, 12.099], [2.401, 5.609, 10.864], [8.426, 7.992, 5.815], [3.574, 1.881, 11.172], [5.623, 4.508, 12.907], [3.906, 7.888, 8.221], [0.196, 8.376, 14.536], [9.047, 0.356, 5.688], [1.273, 0.52, 8.698], [5.052, 3.951, 6.842], [8.095, 9.594, 6.189], [8.754, 8.41, 8.754], [5.769, 4.509, 11.284], [4.852, 7.6, 10.916], [3.098, 2.662, 9.859], [2.573, 0.771, 6.158], [4.541, 2.48, 7.293], [5.128, 10.182, 6.322], [1.473, 0.516, 12.102], [0.933, 3.993, 12.669], [5.401, 1.542, 13.547], [8.837, 0.363, 11.408], [6.73, 5.354, 10.222], [5.064, 8.458, 12.242], [2.721, 1.461, 12.463], [2.744, 4.201, 10.135], [8.349, 8.771, 13.05], [2.347, 10.496, 7.594], [5.003, 3.101, 13.443], [4.578, 6.407, 8.072], [9.209, 3.85, 10.327], [10.49, 3.777, 11.356], [6.24, 6.874, 10.469], [8.187, 2.704, 10.864], [7.896, 7.128, 8.24], [5.435, 1.147, 7.004], [3.135, 2.264, 6.496], [9.962, 4.317, 7.285], [6.614, 1.217, 12.5], [4.354, 2.448, 8.899], [2.32, 7.533, 7.983], [6.473, 6.124, 6.314], [8.878, 5.3, 6.561], [1.109, 0.936, 5.477], [4.255, 8.48, 9.678], [0.96, 6.769, 8.458], [9.624, 3.639, 8.731], [4.681, 8.892, 7.208], [5.628, 5.337, 7.465], [1.76, 1.932, 9.319], [3.78, 10.468, 5.398], [2.497, 8.694, 12.06], [1.8, 5.326, 12.356], [1.144, 9.876, 9.838], [5.735, 5.859, 21.131], [6.99, 2.357, 22.713], [1.782, 9.174, 15.29], [3.159, 0.642, 17.867], [8.458, 5.861, 21.318], [5.735, 2.357, 21.131], [5.698, 0.608, 23.088], [0.681, 9.399, 18.998], [5.696, 7.614, 23.087], [1.808, 4.217, 18.927], [2.181, 6.923, 15.738], [0.336, 4.121, 14.166], [0.443, 4.109, 23.079], [9.574, 7.609, 21.606], [9.835, 0.636, 19.435], [4.897, 6.069, 16.937], [1.757, 9.712, 17.197], [4.157, 6.86, 15.275], [5.801, 2.417, 19.014], [6.992, 9.356, 22.713], [4.52, 0.664, 19.506], [3.21, 2.36, 21.327], [5.738, 9.354, 21.129], [9.572, 4.109, 21.605], [0.444, 0.608, 23.08], [7.125, 9.464, 17.288], [8.46, 9.358, 21.319], [4.631, 4.118, 19.42], [4.52, 7.473, 19.483], [4.322, 7.612, 21.617], [8.535, 7.508, 15.826], [8.139, 7.607, 23.136], [2.884, 4.109, 23.139], [1.866, 0.601, 19.404], [5.696, 4.111, 23.088], [9.764, 2.347, 17.479], [8.137, 4.109, 23.131], [1.734, 9.358, 22.712], [9.827, 4.133, 19.441], [0.442, 7.609, 23.08], [10.084, 5.973, 17.517], [7.026, 0.621, 19.197], [5.758, 5.786, 18.899], [9.532, 6.426, 13.522], [8.528, 0.605, 17.844], [0.486, 5.853, 21.123], [3.567, 8.728, 14.482], [1.736, 5.857, 22.711], [6.991, 5.859, 22.712], [9.895, 7.6, 19.512], [1.862, 2.036, 17.259], [5.981, 1.083, 15.002], [9.573, 0.61, 21.607], [3.207, 9.362, 21.327], [2.883, 0.61, 23.142], [3.208, 5.861, 21.325], [0.482, 2.357, 21.125], [8.139, 0.608, 23.134], [4.324, 0.61, 21.618], [1.262, 0.555, 14.79], [8.569, 7.59, 17.913], [0.865, 5.878, 19.109], [5.846, 9.38, 18.998], [4.324, 4.111, 21.616], [1.958, 7.645, 18.855], [0.822, 2.457, 18.932], [7.412, 5.813, 17.549], [0.484, 9.354, 21.125], [8.456, 2.358, 21.318], [1.736, 2.358, 22.711], [2.882, 7.609, 23.14], [8.574, 4.074, 17.828], [3.763, 8.835, 12.92], [7.228, 5.781, 15.206], [3.942, 0.78, 13.341], [8.781, 4.435, 15.794], [7.186, 2.362, 17.232], [6.024, 7.789, 15.074], [4.189, 9.214, 17.776], [10.359, 1.993, 15.122], [0.099, 6.137, 15.198], [5.98, 1.824, 16.368], [7.082, 4.037, 19.18], [7.381, 9.429, 15.064], [7.004, 7.669, 19.171], [8.778, 0.452, 15.735], [3.439, 8.025, 18.529], [9.788, 7.966, 13.34], [1.967, 2.773, 13.006], [3.756, 6.405, 11.082], [9.655, 9.33, 17.685], [4.759, 1.847, 17.271]]}, "run_times": ["melt and quench of 2 cells with the learned potential PET-MAD, 64 runs (164 atoms): 2,115 to 5,025 s each on 4 vCPUs (AMD EPYC, Intel Xeon).", "r²SCAN relaxation, 128 runs (164 atoms): 393 to 2,494 s each on 16 vCPUs (AMD EPYC, Intel Xeon).", "HSE06 single point, 4 runs (164 atoms): 397 to 763 s each on 16 vCPUs (AMD EPYC)."]}